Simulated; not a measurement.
{"formula": "Al2Ge2O7", "space_group": "C2/m", "property": "orbital make-up of the electronic states", "method": {"name": "r²SCAN, with Löwdin's projections of the states", "program": "our DFT code", "known_error": "In our tests on 61 crystals, our DFT code and VASP agreed within 0.05 eV on a centre and 1 point on a share nine times in ten, but another choice of orbitals often changes a share by 10 to 60% of itself, and typically moves a centre by 0.1 eV, or by 0.3 for an early metal's d and 0.7 for a metal's p."}, "notes": ["Our DFT code projects the states on free atoms' orbitals, made orthogonal by Löwdin's method, and our own script averages over energy, so counts and shares are approximate.", "A shell's centre is the mean energy of the middle 80% of its filled states, over all its element's atoms, and its marks are the means around their 10% and 90% points. Its count includes its share of the bonds, so a formally empty shell has one too.", "What a shell has below the lowest energy that is counted, as in the 2s bands of N, O and F, is left out, so its count can be short.", "Energies are from the valence-band top, and states are counted down to −12 eV, or −17 for Ge 4s. A shell may have gaps between its marks, so its centre is a mean and needn't be a level. Weight in a distant band can pull a mark far out, and the centre too.", "The shares of the highest filled and the lowest empty state are means over any states that are degenerate with them. Those within 0.3 eV can differ, since a flatter band nearby can outweigh that state.", "The remaining notes are on the crystal's structure and ground state.", "The gap in r²SCAN is typically 20 to 30% too narrow, by our tests."], "caution": "Some of these results are doubtful; see the notes after them.", "structure": {"cell": {"a": 5.969, "b": 8.294, "c": 4.853, "beta": 102.15}, "sites": [["Al", "4g", 0, 0.3116, 0], ["Ge", "4i", 0.25, 0, 0.39], ["O", "2c", 0, 0, 0.5], ["O", "4i", 0.43, 0, 0.7416], ["O", "8j", 0.2336, 0.1797, 0.1958]], "relaxed_in": "r²SCAN", "starting_structure": "a calculated one from the Open Quantum Materials Database"}, "values": {"filled_shells": {"Al 3p": {"electrons_per_atom": 0.7, "centre_eV": -3.57, "lower_mark_eV": -5.8, "upper_mark_eV": -1.5}, "Ge 4s": {"electrons_per_atom": 0.5, "centre_eV": -7.53, "lower_mark_eV": -8.6, "upper_mark_eV": -3.9}, "Ge 4p": {"electrons_per_atom": 1.0, "centre_eV": -4.35, "lower_mark_eV": -6.2, "upper_mark_eV": -1.9}, "O 2p": {"electrons_per_atom": 5.1, "centre_eV": -2.56, "lower_mark_eV": -6.1, "upper_mark_eV": -0.4}}, "shares_within_0.3_eV_of_the_valence_band_top_percent": {"O 2p": 97, "Al 3p": 1, "the rest": 2}, "shares_within_0.3_eV_of_the_conduction_band_bottom_percent": {"Ge 4s": 31, "O 2p": 8, "Al 3p": 2, "Ge 4p": 1, "the rest": 58}, "shares_of_the_highest_filled_state_percent": {"O 2p": 98, "the rest": 2}, "shares_of_the_lowest_empty_state_percent": {"Ge 4s": 33, "O 2p": 5, "the rest": 62}}, "ground_state": {"method": "r²SCAN", "program": "our DFT code", "energy_above_hull_meV_per_atom": 123, "magnetic_order": "none"}, "notes_on_the_results": {"notes": ["The rest of the states lies in shells that aren't named, such as most elements' outer s, or in no orbital, as between the atoms. At the conduction-band bottom it is so large that the named shells are a poor description.", "The remaining notes are on the crystal's structure and ground state.", "Another structure of this formula, a measured one (COD 1001676) in space group C2/c, lies 95 meV per atom below the crystal."]}, "run_times": {"this_property": ["Our DFT code, r²SCAN single point with density of states (11 atoms, 6×6×6 k-mesh, 12×12×12 k-mesh for the density of states): 15 s on 16 vCPUs (AMD EPYC)."]}}